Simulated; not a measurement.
{"formula": "CaCO3", "space_group": "R-3c", "property": "infrared spectrum", "method": {"name": "r²SCAN, from the harmonic vibrations at Γ and the Born charges", "program": "dft", "known_error": "In our tests of r²SCAN on 200 measured infrared and Raman lines of 41 crystals, half of the frequencies were within 1.6% and nine in ten within 7%, soft ones worst, but no intensity was compared with a measurement."}, "notes": ["By symmetry, the optical modes are A1g + 4Eg, seen in Raman spectra alone; 3A2u + 5Eu, seen in infrared spectra alone; and 2A1u + 3A2g, seen in neither.", "The lines are at their harmonic, transverse frequencies. Stability away from Γ wasn't calculated. Only some are described one by one, mostly the strongest. Intensities are areas, averaged over directions and for a mole of the formula as it's written. A relative one has the largest as 100, and is null where symmetry forbids the line. Brackets give the direction of the field that is absorbed. Only the main shares of the kinetic energy are given. A line with no motion named may still stretch bonds.", "The remaining notes are on the crystal's structure and ground state.", "The gap in r²SCAN is typically 20 to 30% too narrow, by our tests."], "structure": {"cell": {"a": 5.003, "c": 16.97}, "sites": [["Ca", "6b", 0, 0, 0], ["C", "6a", 0, 0, 0.25], ["O", "18e", 0.2571, 0, 0.25]], "relaxed_in": "r²SCAN", "starting_structure": "a measured one from the Crystallography Open Database"}, "values": {"infrared_active_lines": 8, "strongest_line_cm-1": 1412, "its_intensity_km_per_mol": 2899, "total_intensity_km_per_mol": 3814, "highest_polar_longitudinal_frequency_cm-1": 1560, "lines": [{"frequency_cm-1": 98, "symmetry": "A2u (∥ c)", "relative_intensity": 1, "raman_active": false, "kinetic_energy": "O 79%, Ca 19%", "motion": "turns CO₃ groups"}, {"frequency_cm-1": 101, "symmetry": "Eu (⊥ c)", "relative_intensity": 2, "raman_active": false, "kinetic_energy": "O 72%, Ca 27%", "motion": "turns CO₃ groups"}, {"frequency_cm-1": 224, "symmetry": "Eu (⊥ c)", "relative_intensity": 4, "raman_active": false, "kinetic_energy": "Ca 89%"}, {"frequency_cm-1": 297, "symmetry": "Eu (⊥ c)", "relative_intensity": 14, "raman_active": false, "kinetic_energy": "O 52%, Ca 43%"}, {"frequency_cm-1": 308, "symmetry": "A2u (∥ c)", "relative_intensity": 7, "raman_active": false, "kinetic_energy": "O 52%, Ca 41%"}, {"frequency_cm-1": 708, "symmetry": "Eu (⊥ c)", "relative_intensity": 0, "raman_active": false, "kinetic_energy": "O 92%", "motion": "bends CO₃ groups"}, {"frequency_cm-1": 859, "symmetry": "A2u (∥ c)", "relative_intensity": 2, "raman_active": false, "kinetic_energy": "C 79%, O 21%", "motion": "bends CO₃ groups"}, {"frequency_cm-1": 1412, "symmetry": "Eu (⊥ c)", "relative_intensity": 100, "raman_active": false, "kinetic_energy": "C 73%, O 26%", "motion": "stretches C–O antisymmetrically"}, {"frequency_cm-1": 1443, "symmetry": "Eg", "relative_intensity": null, "raman_active": true, "kinetic_energy": "C 74%, O 26%", "motion": "stretches C–O antisymmetrically"}], "all_absorbing_lines_cm-1": [98, 101, 224, 297, 308, 708, 859, 1412], "their_relative_intensities": [1, 2, 4, 14, 7, 1, 2, 100]}, "measured": ["The measured highest Raman-active phonon that isn't an LO mode is 1440 cm⁻¹, by Raman spectroscopy, on a powder (Kim et al., RSC Advances, 2023).", "A measured frequency includes anharmonicity, which a harmonic one leaves out, and a mode that the measurement doesn't see can lie higher."], "ground_state": {"method": "r²SCAN", "program": "dft", "energy_above_hull_meV_per_atom": 0, "magnetic_order": "none"}, "notes_on_the_results": {"notes": ["The measured lines, matched by symmetry and order, are from Posch et al. (arXiv:0706.3963; at 300 K).", "The Born charges, as means over directions and each element's atoms, are 2.46 for Ca, 2.26 for C and −1.57 for O."]}, "run_times": {"this_property": ["r²SCAN DFPT Γ-point phonons, permittivity and Born charges with their ground state (10 atoms, 108 k-points): 32 s on 16 vCPUs (AMD EPYC)."]}}